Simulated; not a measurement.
{"formula": "InSnSb", "space_group": "P6_3mc", "property": "Mössbauer parameters", "of": {"nucleus": "121Sb"}, "method": {"name": "r²SCAN+rVV10", "program": "dft", "known_error": "In our tests its isomer shifts missed 16 measured ones by 0.5 mm/s on average, and its quadrupole couplings missed 83 measured ones of various elements, three of them Sb's, by 10% in the median."}, "notes": ["The parameters are for atoms at rest. Velocities are for the γ ray of 37.13 keV. The coupling is eQVzz, for the ground level's tabulated quadrupole moment Q of −543 mb (Stone, IAEA, INDC(NDS)-0833, 2021).", "The isomer shift is against InSb, from the density at the nucleus by a straight line that is fitted to the measured shifts of 16 sites. In our tests that line put InSb itself at +0.47 mm/s, and not at zero. How well it ranks similar crystals hasn't been tested.", "Spin–orbit coupling is left out, which can move the gradients at and beside In, Sn and Sb. In our tests it moved some heavy elements' by next to nothing, and Bi's in Bi₂Se₃ by over half."], "caution": "Some of these results are doubtful; see the notes after them.", "values": {"sites": {"Sb": {"isomer_shift_mm_per_s": -0.97, "quadrupole_coupling_mm_per_s": -0.5, "Vzz_1e21_V_per_m2": 1.13, "asymmetry": 0, "Vzz_axis": "along c"}}}, "structure": {"cell": {"a": 4.259, "c": 11.133}, "sites": [["In", "2b", "1/3", "2/3", 0], ["Sn", "2b", "1/3", "2/3", 0.3216], ["Sb", "2a", 0, 0, 0.1685]], "relaxed_in": "r²SCAN+rVV10", "starting_structure": "a calculated one from the Alexandria database"}, "ground_state": {"method": "r²SCAN+rVV10", "program": "dft", "energy_above_hull_meV_per_atom": 125, "magnetic_order": "none"}, "notes_on_the_results": {"notes": ["At Sb, a coarser mesh of k-points changes the quadrupole coupling by 0.04 mm/s.", "By Löwdin's projections, Sb's valence shell holds 1.60 s and 3.36 p electrons, of which the p orbital along the axis of Vzz holds 1.12 electrons, and the two across it 1.12 each on average. These counts move charge from anions to cations, so they compare only between sites with like neighbours, and to about 0.03 electron. In our tests an imbalance of under 0.2 electron followed the gradient poorly. In a few test crystals an s electron was worth about −19 mm/s of shift, and a p electron +1."]}, "run_times": {"this_property": ["r²SCAN+rVV10 single point with electric field gradients (6 atoms, 2,888 k-points): 8 s on 16 vCPUs (AMD EPYC).", "r²SCAN+rVV10 single point with electric field gradients (6 atoms, 1,350 k-points): 28 s on 4 vCPUs (AMD EPYC).", "r²SCAN+rVV10 single point (6 atoms, 720 k-points): 24 s on 4 vCPUs (AMD EPYC).", "Together these used 5.6 vCPU-minutes."]}}